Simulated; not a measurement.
{"formula": "Sc4FeGa3", "space_group": "P4/mmm", "property": "magnetic moments under pressure", "method": {"name": "r²SCAN, from cells of slightly less and more volume with the shape and atoms relaxed, at 0 K", "program": "dft", "known_error": "In our tests of r²SCAN on three strongly magnetic metals, the net moment's fall with pressure was within 12% of the measured one in two of them, but three times too small in YFe₂, and in 29 crystals whose d ln m/d ln V was 1 or more, another meta-GGA found no magnetic order in half, and typically differed by a factor of two in the rest."}, "notes": ["The remaining notes are on the crystal's structure and ground state.", "r²SCAN puts the magnetic metals Cr, Fe and Co too low in energy beside many of their compounds, so one that has been made can seem unstable, most of all where that element is among its competing phases.", "r²SCAN can give a metal moments that are too large, or that the real one lacks, and can choose the wrong order."], "caution": "The crystal's structure or ground state is in some doubt; see the notes after the results.", "structure": {"cell": {"a": 3.282, "c": 13.459}, "sites": [["Sc", "2g", 0, 0, 0.1128], ["Sc", "2g", 0, 0, 0.37], ["Fe", "1c", 0.5, 0.5, 0], ["Ga", "1d", 0.5, 0.5, 0.5], ["Ga", "2h", 0.5, 0.5, 0.239]], "relaxed_in": "r²SCAN", "starting_structure": "a calculated one from the Alexandria database"}, "values": {"log_moment_slope_with_log_volume": 1.68, "hydrostatic_bulk_modulus_GPa": 82.5}, "ground_state": {"method": "r²SCAN", "program": "dft", "energy_above_hull_meV_per_atom": 77, "magnetic_order": "ferromagnetic", "kind_of_order_is_decided_in_this_method": false}, "notes_on_the_results": {"notes": ["With 2% less and more volume (steps of 0.02 in ln V), and the shape and atoms relaxed, in the same magnetic order, the pressure changes by +1.70 and −1.60 GPa, which is a bulk modulus of 82.5 GPa. Each 1% of volume changes a by 0.31% and c by 0.38%.", "The integral of the spin density's size, which is 0.46 μB per atom, changes by −3.55% when squeezed and by +3.16% when stretched, so d ln m/d ln V is 1.68. The net moment changes by −0.058 and +0.049 μB per formula unit.", "The remaining notes are on the crystal's structure and ground state.", "The magnetic order is undecided, since the lowest states are too close to rank with confidence."]}, "run_times": {"this_property": ["r²SCAN relaxation in a fixed cell, 7 runs (8 atoms, 676 k-points, spin-polarised): from 15 s (1 step) to 29 s (3 steps) on 16 vCPUs (AMD EPYC), summing to 2.5 min."]}}